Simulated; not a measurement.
{"film": "amorphous Nb₂O₅", "guest": "Mn", "charge": "+3", "method": "Plane-wave PAW DFT in our DFT code, at Γ, in fixed periodic cells with one added atom of the guest. Many starts were proposed by a learned potential, and r²SCAN found every structure here, with a cutoff of 330 eV, coarse grids and a held total spin. Energies are single points at those structures, with a free spin and the program's search for lower electronic states, in r²SCAN, r²SCAN+rVV10 and PBEsol at 570 eV, and in HSE06 and DD-PBE0 at 510 eV. (The cutoffs are smooth, and the program's warnings quote their upper ends, 10% higher.) Another method may prefer another site, spin or path than r²SCAN's. DD-PBE0 is PBE0 with 1/ε∞ of exact exchange, here 0.21. A full shell with a wide gap was tested for a magnetic state only in r²SCAN. There is no spin–orbit coupling, and no thermal or zero-point term. A cell's highest filled and lowest empty Kohn–Sham levels are given where they lie at the guest, shifted for its images, which can put them outside the gap.", "cells": "The film is modelled by 6 periodic cells, with no surface, which were chosen from 8 for a low energy and a wide gap. First the learned potential PET-MAD-S 1.6 quenched them from the melt at a median rate of about 60 K/ps, with springs to keep hot anions from pairing. r²SCAN, in an earlier build of our DFT code, then aged each by keeping whichever of over 100 local disturbances lowered it, and r²SCAN+rVV10 relaxed it to zero stress. This record uses 2 of them.", "check_against_measurements": "This film and charge haven't been checked. In the method's main check, which it missed, singly charged ions' barriers in SiO₂ and As₂Se₃ were about a quarter too low. Six looser comparisons were from 56% too low to 31% too high, and four disputed or doubtful measurements were missed by factors of 2 to 9.", "known_errors": "Cells' barriers scatter by a median 21% of their mean. A missed chain leaves a barrier too high, and a missed site too low. Searched twice as hard from another seed, 11 barriers under 2.8 eV moved by a mean of 7% (37% at worst). Higher ones are usually too high: 11 moved by a mean of 12% (39% at worst), mostly downwards. The RPA, at r²SCAN's structures, differed from 113 full shells' barriers by a mean of 4%, and VASP's r²SCAN from 14 barriers by 1%. In cells four times as large, 9 barriers at charge +1 moved by a mean of 1.4%, and 3 other saddles weren't found again. Real films have rarer and deeper traps, and other defects, than a few small cells do.", "film_alone": {"atoms_in_a_cell": {"Nb": 30, "O": 75}, "density_g_per_cm3": 4.68, "r²SCAN_permittivity_at_Γ_as_a_median_of_three_cells": {"static": 28.26, "optical": 4.8}, "gap_at_Γ_eV": {"r²SCAN": 3.12, "r²SCAN+rVV10": 3.12, "PBEsol": 2.72, "HSE06": 4.12, "DD-PBE0": 4.53}}, "definitions": "A cell's barrier is the highest top on the lowest chain of hops found that takes the guest from its lowest site to a site at least 10 Å away, and counts from the lowest site. The search, in r²SCAN, pulled the guest from the low sites in many directions, ran elastic bands between some of them, converged the saddles that mattered, and relaxed to both sides of each. The other methods were run only at the first site and r²SCAN's one or two highest tops, so they can miss their own highest. It's that atom's own barrier, with no field and no other defect. The charge is the whole cell's, and the barrier has no correction for its images. The film's strain energy is that of its atoms as they stand, with the guest taken away, over the untouched film. Its lasting change compares the last site with the first, each emptied and relaxed. Two of the film's atoms count as bonded up to 0.33 Å over their covalent radii's sum, unless both are Si, Ge, B or P and they share two or more N, O or C neighbours. A bond is listed as broken or made only if their distance also changes by over 0.5 Å, and a metal's contacts with metals, Si or Ge aren't listed.", "this_charge's_mean_energy_over_the_stablest_at_mid-gap_eV": {"r²SCAN": 0.0, "HSE06": 0.0}, "methods_spread_percent_of_r²SCAN's": 8, "methods_agree_on_the_cells'_order": true, "rates": {"about": "log₁₀ of the rate a second of such a move, from each method's mean barrier, with an assumed prefactor of 10¹³ a second, no field, and the film and the charge unchanged. An error of 0.2 eV is 1.5 powers of ten at 400 °C.", "100 °C": {"r²SCAN": -8.7, "r²SCAN+rVV10": -8.7, "PBEsol": -10.4, "HSE06": -10.5, "DD-PBE0": -10.0, "r²SCAN's_slowest_and_fastest_cells": [-10.4, -7.2]}, "400 °C": {"r²SCAN": 0.9, "r²SCAN+rVV10": 0.9, "PBEsol": 0.0, "HSE06": 0.0, "DD-PBE0": 0.3, "r²SCAN's_slowest_and_fastest_cells": [0.0, 1.8]}}, "by_cell": {"cell 1": {"search": "277 pulls and 13 bands met 184 sites and 28 converged saddles, in 12,005 force calls, of which the last 4,195 gained little or nothing.", "r²SCAN": {"lowest_site": {"film's_bonds_changed": {"broken": {"Nb–O": 2}, "made": {"Nb–O": 1}}, "neighbours_Å": "O 1.81, O 1.90, O 1.91, O 1.92, O 2.07, O 2.46", "guest's_Bader_charge_e": 1.81, "cell's_moment_μB": 4.0, "guest's_Hirshfeld_moment_μB": 3.49, "highest_filled_level": {"over_the_film's_valence_edge_eV": 0.85, "share_on_the_guest": 0.55}, "film's_strain_energy_eV": 3.96, "atoms_within_3.6_Å_of_the_guest_xyz": "O -1.48 0.99 -0.32; O -0.72 -1.71 -0.39; O 1.46 -1.02 0.69; O 0.72 1.58 0.83; O 1.15 0.56 -1.63; O -0.96 -0.80 2.12; Nb 0.05 -2.31 1.47; Nb -1.02 2.74 0.60; Nb 2.39 0.92 1.72; Nb 2.89 -0.72 -1.17; Nb 0.34 1.65 -2.86; O -1.30 1.73 2.53; O -3.19 -0.86 -0.60; O -0.34 3.09 -1.39; O 1.76 -1.87 -2.27; O 3.39 0.58 0.17; Nb -2.36 -2.38 -1.27"}, "highest_top": {"distance_from_the_lowest_site_Å": 9.8, "film's_bonds_changed_since_then": {"broken": {"Nb–O": 4}, "made": {"Nb–O": 3}}, "neighbours_Å": "O 1.86, O 1.86, O 1.88, O 1.99, O 2.64", "guest's_Bader_charge_e": 1.81, "cell's_moment_μB": 4.0, "guest's_Hirshfeld_moment_μB": 3.62, "lowest_empty_level": {"over_the_film's_valence_edge_eV": 1.86, "share_on_the_guest": 0.5}, "film's_strain_energy_eV": 4.33, "atoms_within_3.6_Å_of_the_guest_xyz": "O 1.24 -0.02 -1.38; O -0.09 -1.75 0.63; O -1.30 0.32 1.31; O 0.55 1.80 0.62; O -0.77 1.69 -1.87; Nb 0.82 2.34 -1.39; Nb -0.49 -1.10 2.62; O 1.33 -0.77 2.45; Nb -1.12 2.09 2.22; O -2.04 -2.43 -0.85; O 2.78 1.95 -0.26; Nb -0.59 -3.49 -0.17"}, "hops": [{"top_eV": 1.62, "neighbours_at_the_top_Å": "O 1.86, O 1.86, O 1.89, O 1.96, O 2.30", "next_site_eV": 0.89, "neighbours_there_Å": "O 1.83, O 1.84, O 1.89, O 1.95, O 2.12", "guest_moves_Å": 4.5, "film's_largest_move_Å": 1.1, "lesser_sites_passed": 6}, {"top_eV": 1.23, "neighbours_at_the_top_Å": "O 1.82, O 1.84, O 1.86, O 1.87", "next_site_eV": 0.43, "neighbours_there_Å": "O 1.85, O 1.87, O 1.88, O 1.93, O 2.36", "guest_moves_Å": 2.4, "film's_largest_move_Å": 1.2, "lesser_sites_passed": 3}, {"top_eV": 1.14, "neighbours_at_the_top_Å": "O 1.85, O 1.95, O 1.96, O 2.01, O 2.47, O 2.50", "next_site_eV": 0.67, "neighbours_there_Å": "O 1.83, O 1.86, O 1.89, O 1.95", "guest_moves_Å": 2.2, "film's_largest_move_Å": 0.5, "lesser_sites_passed": 2}, {"top_eV": 1.11, "top_is": "the highest point of a pull or a band, as no saddle converged", "neighbours_at_the_top_Å": "O 1.83, O 1.93, O 2.00, O 2.09, O 2.23, O 2.61", "next_site_eV": 0.67, "neighbours_there_Å": "O 1.79, O 1.85, O 1.87, O 1.97, O 2.52", "guest_moves_Å": 2.3, "film's_largest_move_Å": 1.2, "lesser_sites_passed": 1}, {"top_eV": 1.69, "neighbours_at_the_top_Å": "O 1.78, O 1.83, O 1.93, O 2.53", "next_site_eV": 1.15, "neighbours_there_Å": "O 1.83, O 1.87, O 1.89, O 2.02", "guest_moves_Å": 3.8, "film's_largest_move_Å": 1.1, "lesser_sites_passed": 3}, {"top_eV": 1.73, "neighbours_at_the_top_Å": "O 1.86, O 1.86, O 1.88, O 1.99, O 2.64", "next_site_eV": 0.91, "neighbours_there_Å": "O 1.88, O 1.88, O 1.98, O 2.06, O 2.09", "guest_moves_Å": 2.0, "film's_largest_move_Å": 1.0}], "film's_bonds_changed_at_the_end": {"broken": {"Nb–O": 5}, "made": {"Nb–O": 4}}, "lasting_change_in_the_film_eV": 0.04}}, "cell 2": {"search": "175 pulls and 9 bands met 94 sites and 18 converged saddles, in 6,002 force calls, of which the last 3,797 gained little or nothing.", "r²SCAN": {"lowest_site": {"film's_bonds_changed": {"broken": {"Nb–O": 7}, "made": {"Nb–O": 5}}, "neighbours_Å": "O 1.82, O 1.85, O 1.90, O 1.92, O 2.40", "guest's_Bader_charge_e": 1.83, "cell's_moment_μB": 4.0, "guest's_Hirshfeld_moment_μB": 3.57, "highest_filled_level": {"over_the_film's_valence_edge_eV": 0.14, "share_on_the_guest": 0.45}, "lowest_empty_level": {"over_the_film's_valence_edge_eV": 2.49, "share_on_the_guest": 0.45}, "film's_strain_energy_eV": 3.96, "atoms_within_3.6_Å_of_the_guest_xyz": "O 0.93 1.55 -0.25; O -0.53 -1.73 0.42; O 0.92 -0.86 -1.42; O -1.76 0.62 0.45; O 1.89 -0.96 1.11; Nb -2.51 -1.66 0.29; Nb 1.31 -2.73 -0.05; O 1.56 1.47 2.24; O -2.51 -1.34 -1.61; O -1.73 2.11 -1.80; Nb 3.09 0.44 1.53; Nb -2.85 2.05 -0.27; Nb 1.18 3.34 0.02; O 0.65 1.56 -3.14; Nb 1.20 -0.79 -3.29"}, "highest_top": {"distance_from_the_lowest_site_Å": 6.1, "film's_bonds_changed_since_then": {"broken": {"Nb–O": 4}, "made": {"Nb–O": 3}}, "neighbours_Å": "O 1.84, O 1.89, O 2.10, O 2.19, O 2.22, O 2.28", "guest's_Bader_charge_e": 1.81, "cell's_moment_μB": 4.0, "guest's_Hirshfeld_moment_μB": 3.65, "highest_filled_level": {"over_the_film's_valence_edge_eV": 0.08, "share_on_the_guest": 0.42}, "lowest_empty_level": {"over_the_film's_valence_edge_eV": 1.94, "share_on_the_guest": 0.51}, "film's_strain_energy_eV": 4.4, "atoms_within_3.6_Å_of_the_guest_xyz": "O -1.35 -0.14 -1.24; O 1.61 0.46 0.88; O 0.95 -1.72 -0.76; O 0.42 2.04 -0.67; O -1.52 1.42 0.78; O 0.18 -1.52 1.68; Nb -1.74 1.90 -1.18; Nb 2.08 -1.51 1.24; Nb 1.64 2.57 0.59; O 0.56 -0.72 -3.04; O -2.57 -1.42 1.30; O -1.38 -2.98 -0.48; O 0.56 2.36 2.36; O 2.73 0.33 -2.01; Nb 2.35 -1.40 -2.14; Nb -1.45 -1.11 -3.04; O -1.46 0.28 3.23; O -0.94 1.90 -2.87"}, "hops": [{"top_eV": 1.47, "neighbours_at_the_top_Å": "O 1.80, O 1.93, O 1.99, O 2.37", "next_site_eV": 0.32, "neighbours_there_Å": "O 1.85, O 1.85, O 1.86, O 1.95, O 2.08", "guest_moves_Å": 3.3, "film's_largest_move_Å": 1.3, "lesser_sites_passed": 2}, {"top_eV": 0.6, "top_is": "a site with next to no barrier beside it", "neighbours_at_the_top_Å": "O 1.78, O 1.82, O 1.87, O 2.00, O 2.30, O 2.42", "next_site_eV": 0.13, "neighbours_there_Å": "O 1.82, O 1.89, O 1.92, O 1.98, O 2.04", "guest_moves_Å": 2.2, "film's_largest_move_Å": 1.1, "lesser_sites_passed": 1}, {"neighbours_at_the_top_Å": "O 1.84, O 1.89, O 2.10, O 2.19, O 2.22, O 2.28", "next_site_eV": 0.47, "neighbours_there_Å": "O 1.85, O 1.87, O 1.92, O 1.96, O 2.17, O 2.57", "guest_moves_Å": 3.6, "film's_largest_move_Å": 0.7, "lesser_sites_passed": 3}, {"top_eV": 1.07, "neighbours_at_the_top_Å": "O 1.83, O 1.88, O 1.88, O 2.01, O 2.26, O 2.56", "next_site_eV": 0.9, "neighbours_there_Å": "O 1.84, O 1.85, O 1.90, O 1.92, O 2.13", "guest_moves_Å": 1.1, "film's_largest_move_Å": 0.4}, {"top_eV": 1.17, "neighbours_at_the_top_Å": "O 1.83, O 1.87, O 1.87, O 1.97, O 2.18", "next_site_eV": 0.87, "neighbours_there_Å": "O 1.83, O 1.88, O 1.91, O 2.17, O 2.21", "guest_moves_Å": 1.7, "film's_largest_move_Å": 0.9, "lesser_sites_passed": 3}, {"top_eV": 1.4, "neighbours_at_the_top_Å": "O 1.77, O 1.97, O 2.06, O 2.10, O 2.33", "next_site_eV": 1.33, "neighbours_there_Å": "O 1.81, O 1.94, O 2.00, O 2.03, O 2.39, O 2.50", "guest_moves_Å": 1.4, "film's_largest_move_Å": 0.5}], "film's_bonds_changed_at_the_end": {"broken": {"Nb–O": 5}, "made": {"Nb–O": 6}}, "lasting_change_in_the_film_eV": -0.21}}}, "run_times": ["further relaxations at one charge, in r²SCAN at the searches' cutoff, in our DFT code, 2 runs (106 atoms): 136 to 163 s each on one H100.", "a stretch of the search for hops, in r²SCAN at the searches' cutoff, in our DFT code, 2 runs (106 atoms): 1,159 to 2,301 s each on one H100.", "bands that could complete a lower chain, in r²SCAN at the searches' cutoff, in our DFT code (106 atoms): 35 s on one H100.", "single points in r²SCAN, with the search for lower states, in our DFT code, 8 runs (105 to 106 atoms): 176 to 862 s each on 8 vCPUs (AMD EPYC 9755).", "single points in r²SCAN, then r²SCAN+rVV10, then PBEsol, with the search for lower states, in our DFT code, 6 runs (106 atoms): 226 to 398 s each on 8 vCPUs (AMD EPYC 9755).", "single points in HSE06, then DD-PBE0, with the search for lower states, in our DFT code, 6 runs (106 atoms): 26 to 32 s each on one H100.", "relaxations of the film with the guest taken out, in r²SCAN at the searches' cutoff, in our DFT code, 2 runs (105 atoms): 386 to 789 s each on 4 vCPUs (AMD EPYC 9755)."]}